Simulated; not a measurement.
{"property": "energy of a planar fault", "host": "GaAs", "host_structure": "zinc-blende", "fault": "intrinsic stacking fault on (1 1 1)", "condition": "+3% of normal strain", "series": ["The intrinsic stacking fault on (1 1 1) in zinc-blende GaAs, by normal strain"], "definition": "The energy is the excess over the perfect crystal, for each unit of the fault's area. The strain lies along the normal, with the plane's lattice held. Every functional's energy is at r²SCAN's constant normal stress, and counts the work done against that, which is most of the strain's effect, so their agreement on it says little.", "method": "r²SCAN, with plane waves and PAW, in a periodic cell of 28 atoms with no vacuum, and one fault in its 47 Å. The stacking defines the structure, so none was searched for. The atoms and the cell relaxed along the normal, keeping the threefold symmetry. The plane waves faded out smoothly about a cutoff of 390 eV, with Gaussian smearing of 0.01 eV, and energies are taken to zero width. It was relaxed on 7×7×1 k-points, and its energy is on 12×12×1. The DFT code's search for lower electronic states ran on each final structure, and included magnetic ones. HSE06, PBEsol and LDA repeated it as single points on r²SCAN's structures, at 300, 300 and 300 eV. The structures were scaled by 0.999 for PBEsol and 0.989 for LDA, which brings the pure host to that functional's own volume. HSE06 took the coarser mesh, and its energies add r²SCAN's change from that to the finer one. TASK gave band edges alone. There is no spin–orbit coupling, and no vibration or temperature. Neighbours are listed out to 2.99 Å, or to 1.22 times the nearest one's distance if that is more.", "known_errors": "Against measured intrinsic, I2 and single Shockley faults in 20 semiconductors, the median error was 10% (6 mJ/m²) in r²SCAN, 11% in HSE06, 18% in PBEsol and 29% in LDA. r²SCAN missed by a factor of 1.7 to 4.6 in ZnO, where it was low, and in GaN, InN, BeO, ZnS and ZnSe, where it was high. Other stackings' energies weren't checked. Cells half as long again moved 14 faults' energies by 1.2 mJ/m² (0.5%) on average, and at most by 9 (2.5%). The effect of strain or of carriers hasn't been checked against measurements.", "fault_energy_mJ_per_m2": {"r2SCAN": 40.2, "HSE06": 35.0, "PBEsol": 38.1, "LDA": 40.7}, "agreement": "The methods agree on the sign. They span 5.7, or 15% of their mean size.", "band_edges": {"about": "These are one-electron levels of the repeated cell, with no exciton. Each shift is from the perfect crystal's edge, aligned by the atoms' potentials midway between faults, and a narrowing over the gap means that the bands overlap. r²SCAN looked for the edges at the crystal's valleys and along lines of the plane's zone, and the other functionals took its best k-points, which are in the cell's first two reciprocal vectors. A share is a level's within 4 Å of a fault's middle, where 21% of the atoms lie. A level that the fault binds weakly or repels depends on the faults' spacing, and on the field that their steps of potential leave between them. A shift away from the gap comes from the repetition, and a lone fault has none. Against 12 measured falls of an exciton's energy at stacking faults, HSE06's narrowing had a median error of 23% (0.03 eV). It was within 15% for six of seven faults in 4H-SiC and 78% too large for the (4,1) fault, and 31 to 52% too small in GaN, ZnO and GaAs. Other boundaries' levels weren't checked. Cells half as long again moved five narrowings by 0.02 eV (14%) on average, and more than doubled 3C-SiC's, which is polar.", "HSE06": {"perfect_gap_eV": 1.011, "narrowing_eV": 0.012, "last_filled_level": {"shift_eV": 0.02, "share_near_a_fault": 0.44, "k_in_the_plane": [0.0, 0.0]}, "first_empty_level": {"shift_eV": 0.007, "share_near_a_fault": 0.2, "k_in_the_plane": [0.0, 0.0]}}, "r2SCAN": {"perfect_gap_eV": 0.63, "narrowing_eV": 0.01, "last_filled_level": {"shift_eV": 0.018, "share_near_a_fault": 0.43, "k_in_the_plane": [0.0, 0.0]}, "first_empty_level": {"shift_eV": 0.008, "share_near_a_fault": 0.2, "k_in_the_plane": [0.0, 0.0]}}, "TASK": {"perfect_gap_eV": 1.306, "narrowing_eV": 0.009, "last_filled_level": {"shift_eV": 0.016, "share_near_a_fault": 0.39, "k_in_the_plane": [0.0, 0.0]}, "first_empty_level": {"shift_eV": 0.007, "share_near_a_fault": 0.2, "k_in_the_plane": [0.0, 0.0]}}, "agreement_on_the_narrowing": "A method is within 0.01 of zero, so the sign is unsure. They span 0.003, or 29% of their mean size."}, "rise_in_an_electron's_potential_energy_across_the_fault_towards_the_cation_face_eV": {"r2SCAN": -0.001, "HSE06": 0.004, "PBEsol": -0.005, "LDA": -0.008}, "at_the_fault_r2SCAN": {"energy_for_each_cell_of_the_plane_meV": 34.9, "area_of_that_cell_ang2": 13.91, "on_the_coarser_mesh_mJ_per_m2": 39.7, "expansion_along_the_normal_ang": 0.024, "layers_by_cubic_or_hexagonal_stacking": "cccccchhcccccc", "nearest_inequivalent_atoms": [{"element": "As", "height_ang": -3.82, "stacking": "cubic", "neighbours_ang": "3 Ga at 2.471, 1 Ga at 2.505", "bader_charge_e": -0.76}, {"element": "Ga", "height_ang": -2.95, "stacking": "hexagonal", "neighbours_ang": "3 As at 2.471, 1 As at 2.518", "bader_charge_e": 0.76}, {"element": "As", "height_ang": -0.43, "stacking": "hexagonal", "neighbours_ang": "3 Ga at 2.472, 1 Ga at 2.518", "bader_charge_e": -0.77}, {"element": "Ga", "height_ang": 0.43, "stacking": "hexagonal", "neighbours_ang": "3 As at 2.472, 1 As at 2.517", "bader_charge_e": 0.76}, {"element": "As", "height_ang": 2.95, "stacking": "hexagonal", "neighbours_ang": "3 Ga at 2.470, 1 Ga at 2.517", "bader_charge_e": -0.76}, {"element": "Ga", "height_ang": 3.82, "stacking": "cubic", "neighbours_ang": "3 As at 2.470, 1 As at 2.505", "bader_charge_e": 0.77}]}, "perfect_crystal_r2SCAN": {"space_group": "F-43m (216)", "unstrained_cell_to_which_the_indices_refer": {"a_ang": 5.668, "b_ang": 5.668, "c_ang": 5.668, "alpha": 90.0, "beta": 90.0, "gamma": 90.0}, "bulk_modulus_at_fixed_shape_and_sites_GPa": 72, "unstrained_gap_eV": 0.96, "stress_xx_yy_zz_GPa_tension_positive": [0.8, 0.8, 4.2], "atoms": [{"element": "As", "neighbours_ang": "3 Ga at 2.470, 1 Ga at 2.506", "bader_charge_e": -0.76}, {"element": "Ga", "neighbours_ang": "3 As at 2.470, 1 As at 2.506", "bader_charge_e": 0.76}]}, "structure_r2SCAN": {"space_group": "P3m1 (156)", "cell_ang": [[4.008, 0.0, 0.0], [2.004, 3.471, 0.0], [0.0, 0.0, 47.213]], "atoms_ang": ["Ga 0.000 0.000 -0.013", "As 0.000 0.000 2.494", "Ga 4.008 2.314 3.358", "As 4.008 2.314 5.864", "Ga 2.004 1.157 6.728", "As 2.004 1.157 9.235", "Ga 0.000 0.000 10.099", "As 0.000 0.000 12.605", "Ga 4.008 2.314 13.469", "As 4.008 2.314 15.976", "Ga 2.004 1.157 16.839", "As 2.004 1.157 19.345", "Ga 0.000 0.000 20.212", "As 0.000 0.000 22.730", "Ga 2.004 1.157 23.598", "As 2.004 1.157 26.115", "Ga 0.000 0.000 26.980", "As 0.000 0.000 29.485", "Ga 4.008 2.314 30.348", "As 4.008 2.314 32.855", "Ga 2.004 1.157 33.718", "As 2.004 1.157 36.225", "Ga 0.000 0.000 37.089", "As 0.000 0.000 39.595", "Ga 4.008 2.314 40.459", "As 4.008 2.314 42.966", "Ga 2.004 1.157 43.830", "As 2.004 1.157 46.336"]}, "run_times": ["r²SCAN relaxation of the perfect crystal, in the DFT code (2 atoms): 9 s on 8 vCPUs (AMD EPYC).", "r²SCAN relaxation of a fault, with single points of it and of the perfect crystal, in the DFT code (28 atoms): 203 s on 16 vCPUs (AMD EPYC).", "HSE06 single points on r²SCAN's structures, in the DFT code (28 atoms): 24 s on one H200.", "PBEsol search for the perfect crystal's volume, in the DFT code (2 atoms): 3 s on 8 vCPUs (AMD EPYC).", "PBEsol single points on r²SCAN's structures, in the DFT code (28 atoms): 87 s on 16 vCPUs (AMD EPYC).", "LDA search for the perfect crystal's volume, in the DFT code (2 atoms): 4 s on 8 vCPUs (AMD EPYC).", "LDA single points on r²SCAN's structures, in the DFT code (28 atoms): 87 s on 16 vCPUs (AMD EPYC).", "TASK single points on r²SCAN's structures, in the DFT code (28 atoms): 149 s on 16 vCPUs (AMD EPYC)."]}